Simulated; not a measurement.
{"material": "I4/mmm Gd₂BiO₂(101) on P-3m1 Sb₂Te(0001)", "family": "joints between two conductors", "design": {"substrate": "Sb2Te", "film": "Gd2BiO2", "fit": 1}, "method": "One abrupt interface between two stoichiometric slabs in vacuum, at 0 K, with the film strained to the substrate. Indices are on the axes of each space group's standard setting. Each crystal was relaxed beforehand in r²SCAN+rVV10 in VASP. The learned potential PET-MAD ranked its faces and endings, and with D3 chose the arrangement, and but for magnetic metals and some other magnets set the film's thinning and inner displacements and each slab's far face, which DFT holds as they are. r²SCAN+rVV10 in our DFT code (PAW, 480 eV, dipole correction) relaxed up to 6 Å on each side of the interface, and the same atoms of each slab alone, for up to three pairs of endings. The values are those of the pair with the highest work of separation less the cost of its two cuts, which is the potential's less what the bare slabs gain in DFT.", "check_against_measurements": {"summary": "The works were compared with published values for 30 pairs. The 6 pairs of solid elements, whose values rest on estimated surface energies, were 0.27 J/m² off (root mean square), but the 24 of a metal on a carbide, nitride or boride, mostly measured as liquid drops and then raised by 28% (the median by which the solid metals' calculated surface energies exceed their liquids' measured surface tensions), were 1.3 J/m² too high on average, and their differences hardly beat predicting none (1.15 against 1.26 J/m²). The work functions of 41 faces, nearly all of elements, were 0.31 eV off, and 0.11 eV too low on average. Works between other compounds, and the distance, are unchecked. About a fifth of the library was added after this comparison: most of its magnets, ordered alloys and semimetals, every crystal of over 24 atoms, and those with Pr, Nd or a noble gas.", "properties": {"work of separation": {"bar": "missed, with an error in a change of 1.18 J/m², against a bar of 0.45 and 1.44 for predicting no change", "least_change_taken_as_resolved": "1.45 J/m²"}, "contact potential": {"bar": "missed, with an error in a change of 0.41 eV, against a bar of 0.30 and 0.82 for predicting no change", "least_change_taken_as_resolved": "0.45 eV"}}}, "known_limit": "Where our DFT code holds a lanthanide's 4f shell in the core, it uses pslibrary's PAW files with an added f projector. That projector was set by agreement with VASP, so a repeat in VASP isn't wholly independent.", "warnings": ["The 4f electrons of Gd are held in the core, as for a trivalent atom, by pslibrary's PAW files with an added f projector that was set by agreement with VASP.", "Nothing tests how far the two crystals would react in time, or whether this interface could be grown. Other faces, endings or oxygen contents can give very different values."], "caution": "Some of these results are doubtful; see the notes after them.", "substrate": {"formula": "Sb2Te", "space_group": "P-3m1", "lattice_lengths_A": [4.316, 4.316, 17.768], "face": "(0001)", "cells_in_the_ending": 1, "outer_planes_before_relaxing": "Te, Sb at 1.7 Å", "on_the_relaxed_bare_face": "each element's outermost atom lies at a depth of 0.0 Å for Te and 1.7 Å for Sb", "bare_work_function_eV": 4.4}, "film": {"formula": "Gd2BiO2", "space_group": "I4/mmm", "lattice_lengths_A": [3.882, 3.882, 13.511], "face": "(101)", "cells_in_the_ending": 1, "outer_planes_before_relaxing": "O, Gd at 0.3 Å, Gd at 1.6 Å, O at 1.9 Å", "on_the_relaxed_bare_face": "each element's outermost atom lies at a depth of 0.0 Å for O, 0.5 Å for Gd and 2.3 Å for Bi", "note": "The lattice lengths are the unstrained crystal's, and the bare levels the strained film's.", "bare_work_function_eV": 2.18}, "fit": "4 cells of Gd₂BiO₂(101) on 7 of Sb₂Te(0001), with [11-1] along [1-100], in 112.9 Å² and 143 atoms; the film is strained by +3.6% and −0.1% in the plane and −0.9% along its normal", "values": {"work_of_separation_J_per_m2": 0.57, "shortest_distance_across_A": 3.14, "contact_potential_eV": -2.22}, "standard_errors": {"contact_potential_eV": 0.07, "shortest_distance_across_A": 0.03}, "definitions": {"work_of_separation_J_per_m2": "The energy to part the interface into two relaxed slabs, with the film still strained.", "shortest_distance_across_A": "The shortest distance between an atom of the substrate and one of the film.", "contact_potential_eV": "The film's work function less the substrate's, on the bare faces that join.", "standard_errors": "Rough allowances for tied endings, a field in a slab, charge in r²SCAN's bands or a semimetal's gap on the k-mesh. They aren't statistical, and leave out the method's own error."}, "search": ["the learned potential PET-MAD, with D3's dispersion, relaxed 96 placings of 6 pairs of endings, and has a work of separation of 0.69 J/m² for this one", "Sb₂Te ends, before relaxing and in one cell of its face, in Te, Sb at 1.7 Å", "Gd₂BiO₂ ends, before relaxing and in one cell of its face, in O, Gd at 0.3 Å, Gd at 1.6 Å, O at 1.9 Å", "the potential has no spin, and was given Y in place of Gd"], "other_endings": ["in the same DFT with Sb₂Te ending in Sb, Sb at 1.5 Å, which ranks 0.00 J/m² behind: contact potential −2.16 eV and work of separation 0.57 J/m², with a bare work function of 4.34 eV for Sb₂Te and Gd–Sb nearest across (its joined cell's furthest atom, of Bi, moved 0.43 Å)", "in the same DFT with Sb₂Te ending in Sb, Sb at 1.5 Å and Gd₂BiO₂ ending in Bi, O at 0.9 Å, Gd at 1.2 Å, Gd at 2.5 Å, which ranks 0.07 J/m² behind: contact potential −0.50 eV and work of separation 0.51 J/m², with a bare work function of 4.34 eV for Sb₂Te, a bare work function of 3.84 eV for Gd₂BiO₂ and Bi–Sb nearest across (its joined cell's furthest atom, of Bi, moved 0.80 Å)", "another pair of endings ties with the first, in this ranking or in the potential's alone, so its values could have come first"], "bonding": "shortest distance across 3.14 Å (O–Te, the film's atom first); contacts within 1.17 times their covalent radii and 0.7 Å of both atoms' shortest: Gd–Te 4.4 per nm² at 3.16–3.52 Å", "structure": {"cell_A": [[0.0, 7.475, 0.0], [-15.105, -3.738, 0.0], [0.0, 0.0, 44.8]], "symbols": "Sb Sb Sb Sb Te Sb Te Sb Te Sb Sb Sb Sb Te Sb Te Sb Te Sb Sb Sb Sb Te Sb Te Sb Te Sb Sb Sb Sb Te Sb Te Sb Te Sb Sb Sb Sb Te Sb Te Sb Te Sb Sb Sb Sb Te Sb Te Sb Te Sb Sb Sb Sb Te Sb Te Sb Te Bi O Gd Gd O Bi O Gd Gd O Bi O Gd Gd O Bi O Gd Gd O Bi O Gd Gd O Bi O Gd Gd O Bi O Gd Gd O Bi O Gd Gd O Bi O Gd Gd O Bi O Gd Gd O Bi O Gd Gd O Bi O Gd Gd O Bi O Gd Gd O Bi O Gd Gd O Bi O Gd Gd O Bi O Gd Gd O", "substrate_atoms": 63, "positions_from_the_learned_potential_A": [[-12.94, 0.0, 7.13], [-12.94, 2.5, 8.65], [-10.79, 1.24, 10.95], [-12.95, -0.0, 12.46], [-12.95, 2.49, 15.02], [-10.79, 1.25, 16.71], [-12.98, 0.02, 18.69], [-12.88, 2.48, 20.71], [-10.83, 1.33, 22.6], [-8.63, 0.0, 7.13], [-8.63, 2.5, 8.65], [-6.48, 1.24, 10.95], [-8.63, 0.0, 12.46], [-8.63, 2.49, 15.02], [-6.47, 1.25, 16.71], [-8.62, -0.0, 18.63], [-8.61, 2.43, 20.67], [-6.51, 1.27, 22.49], [-10.78, 3.74, 7.13], [-10.78, -1.24, 8.65], [-8.64, 4.98, 10.95], [-10.79, 3.74, 12.46], [-10.79, -1.25, 15.02], [-8.63, 4.98, 16.71], [-10.79, 3.79, 18.77], [-10.9, -1.24, 20.52], [-8.6, 5.02, 22.05], [-4.31, 0.0, 7.13], [-4.31, 2.5, 8.65], [-2.16, 1.24, 10.95], [-4.32, 0.0, 12.46], [-4.32, 2.49, 15.02], [-2.16, 1.25, 16.71], [-4.27, -0.02, 18.62], [-4.35, 2.37, 20.62], [-2.15, 1.26, 22.36], [-6.47, 3.74, 7.13], [-6.47, -1.24, 8.65], [-4.32, 4.98, 10.95], [-6.47, 3.74, 12.46], [-6.47, -1.25, 15.02], [-4.32, 4.98, 16.71], [-6.5, 3.71, 18.76], [-6.49, -1.21, 20.51], [-4.31, 4.9, 22.09], [-15.1, -3.73, 7.13], [-15.1, -1.24, 8.65], [-12.95, -2.49, 10.95], [0.0, 0.0, 12.46], [0.0, 2.49, 15.02], [-12.95, -2.49, 16.71], [-15.06, 3.73, 18.71], [-0.12, 2.43, 20.53], [-12.92, -2.39, 22.24], [-2.15, 3.74, 7.13], [-2.15, 6.24, 8.65], [-0.0, 4.98, 10.95], [-2.16, 3.74, 12.46], [-2.16, 6.23, 15.02], [0.0, 4.98, 16.71], [-2.19, 3.71, 18.73], [-2.13, 6.25, 20.57], [-0.03, 4.93, 22.27], [-10.47, -2.29, 37.67], [-9.51, 1.69, 37.55], [-11.63, 2.15, 37.23], [-12.91, -0.74, 36.02], [-11.27, 0.73, 35.64], [-10.24, 4.32, 34.69], [-13.01, -0.34, 33.81], [-11.38, 1.16, 33.46], [-12.6, -1.96, 32.31], [-10.97, -0.43, 31.99], [-9.96, 3.29, 31.06], [-12.71, -1.42, 30.14], [-11.08, 0.11, 29.81], [-12.3, 4.43, 28.67], [-10.66, -1.58, 28.33], [-9.63, 2.04, 27.15], [-12.44, -2.51, 26.46], [-10.76, -1.1, 26.17], [-12.05, 3.43, 24.92], [-10.36, 4.77, 24.74], [-14.25, -3.23, 37.67], [-13.29, 0.76, 37.55], [-0.3, 4.95, 37.23], [-1.58, 2.06, 36.02], [-15.05, -0.21, 35.64], [-14.01, 3.39, 34.69], [-1.68, 2.46, 33.81], [-0.05, 3.96, 33.46], [-1.28, 0.85, 32.31], [-14.75, -1.36, 31.99], [-13.73, 2.35, 31.06], [-1.38, 1.39, 30.14], [-14.86, -0.82, 29.81], [-0.97, 7.23, 28.73], [-14.44, -2.49, 28.33], [-12.99, 1.23, 27.15], [-1.1, 0.23, 26.56], [-14.57, -2.05, 26.18], [-0.72, 6.11, 25.12], [-14.21, 3.78, 24.77], [-2.92, -0.43, 37.67], [-1.96, 3.56, 37.55], [-4.08, 4.01, 37.23], [-5.36, 1.12, 36.02], [-3.72, 2.6, 35.64], [-2.68, 6.19, 34.69], [-5.45, 1.53, 33.81], [-3.82, 3.03, 33.46], [-5.05, -0.09, 32.31], [-3.42, 1.44, 31.99], [-2.41, 5.15, 31.06], [-5.16, 0.45, 30.14], [-3.53, 1.98, 29.81], [-4.75, 6.28, 28.74], [-3.12, 0.3, 28.36], [-1.99, 3.88, 27.17], [-4.85, -0.7, 26.57], [-3.22, 0.73, 26.2], [-4.47, 5.17, 25.17], [-2.81, 6.55, 24.8], [-6.7, -1.36, 37.67], [-5.74, 2.63, 37.55], [-7.86, 3.08, 37.23], [-9.13, 0.19, 36.02], [-7.5, 1.66, 35.64], [-6.46, 5.26, 34.69], [-9.23, 0.6, 33.81], [-7.6, 2.1, 33.46], [-8.83, -1.02, 32.31], [-7.2, 0.51, 31.99], [-6.18, 4.22, 31.06], [-8.94, -0.48, 30.14], [-7.3, 1.05, 29.81], [-8.52, 5.35, 28.7], [-6.89, -0.65, 28.35], [-6.08, 2.9, 27.18], [-8.63, -1.62, 26.51], [-6.98, -0.2, 26.19], [-8.24, 4.3, 25.04], [-6.55, 5.64, 24.78]], "relaxed_positions_A": [[-12.94, 0.0, 7.13], [-12.94, 2.5, 8.65], [-10.79, 1.24, 10.95], [-12.95, 0.0, 12.46], [-12.95, 2.49, 15.02], [-10.79, 1.25, 16.71], [-12.96, 0.04, 18.68], [-12.88, 2.51, 20.68], [-10.81, 1.31, 22.49], [-8.63, 0.0, 7.13], [-8.63, 2.5, 8.65], [-6.48, 1.24, 10.95], [-8.63, 0.0, 12.46], [-8.63, 2.49, 15.02], [-6.47, 1.25, 16.71], [-8.62, 0.02, 18.63], [-8.61, 2.48, 20.67], [-6.48, 1.24, 22.42], [-10.78, 3.74, 7.13], [-10.78, -1.24, 8.65], [-8.64, 4.98, 10.95], [-10.79, 3.74, 12.46], [-10.79, -1.25, 15.02], [-8.63, 4.98, 16.71], [-10.78, 3.76, 18.73], [-10.9, -1.24, 20.53], [-8.6, 5.02, 22.11], [-4.31, 0.0, 7.13], [-4.31, 2.5, 8.65], [-2.16, 1.24, 10.95], [-4.32, 0.0, 12.46], [-4.32, 2.49, 15.02], [-2.16, 1.25, 16.71], [-4.27, -0.01, 18.64], [-4.35, 2.44, 20.61], [-2.12, 1.26, 22.34], [-6.47, 3.74, 7.13], [-6.47, -1.24, 8.65], [-4.32, 4.98, 10.95], [-6.47, 3.74, 12.46], [-6.47, -1.25, 15.02], [-4.32, 4.98, 16.71], [-6.48, 3.72, 18.71], [-6.51, -1.2, 20.53], [-4.3, 4.94, 22.12], [-15.1, -3.73, 7.13], [-15.1, -1.24, 8.65], [-12.95, -2.49, 10.95], [0.0, 0.0, 12.46], [0.0, 2.49, 15.02], [-12.95, -2.49, 16.71], [-15.07, 3.74, 18.69], [-0.1, 2.45, 20.57], [-12.89, -2.42, 22.26], [-2.15, 3.74, 7.13], [-2.15, 6.24, 8.65], [-0.0, 4.98, 10.95], [-2.16, 3.74, 12.46], [-2.16, 6.23, 15.02], [0.0, 4.98, 16.71], [-2.18, 3.74, 18.71], [-2.12, 6.26, 20.6], [0.01, 4.93, 22.28], [-10.5, -2.31, 37.84], [-9.54, 1.68, 37.72], [-11.66, 2.13, 37.4], [-12.94, -0.76, 36.19], [-11.3, 0.72, 35.81], [-10.27, 4.31, 34.86], [-13.04, -0.35, 33.98], [-11.41, 1.15, 33.63], [-12.64, -1.97, 32.48], [-11.0, -0.44, 32.16], [-9.99, 3.27, 31.24], [-12.74, -1.43, 30.31], [-11.11, 0.1, 29.99], [-12.32, 4.37, 28.83], [-10.69, -1.59, 28.48], [-9.67, 1.99, 27.22], [-12.45, -2.59, 26.61], [-10.8, -1.12, 26.31], [-12.07, 3.35, 25.06], [-10.39, 4.75, 24.81], [-14.28, -3.24, 37.84], [-13.32, 0.74, 37.72], [-0.33, 4.94, 37.4], [-1.61, 2.05, 36.19], [-15.08, -0.22, 35.81], [-14.04, 3.38, 34.86], [-1.71, 2.45, 33.98], [-0.08, 3.95, 33.63], [-1.31, 0.84, 32.48], [-14.78, -1.37, 32.16], [-13.76, 2.34, 31.24], [-1.42, 1.38, 30.31], [-14.89, -0.83, 29.99], [-0.99, 7.18, 28.86], [-14.46, -2.52, 28.49], [-13.29, 1.1, 27.22], [-1.12, 0.22, 26.67], [-14.59, -2.04, 26.32], [-0.75, 6.12, 25.19], [-14.23, 3.81, 24.82], [-2.95, -0.44, 37.84], [-1.99, 3.55, 37.72], [-4.11, 4.0, 37.4], [-5.39, 1.11, 36.19], [-3.75, 2.58, 35.81], [-2.72, 6.18, 34.86], [-5.48, 1.52, 33.98], [-3.85, 3.02, 33.63], [-5.08, -0.1, 32.48], [-3.45, 1.43, 32.16], [-2.44, 5.14, 31.24], [-5.19, 0.44, 30.31], [-3.56, 1.97, 29.99], [-4.78, 6.25, 28.87], [-3.14, 0.28, 28.5], [-2.04, 3.86, 27.23], [-4.89, -0.7, 26.68], [-3.25, 0.78, 26.33], [-4.49, 5.17, 25.27], [-2.86, 6.61, 24.85], [-6.73, -1.37, 37.84], [-5.77, 2.61, 37.72], [-7.89, 3.07, 37.4], [-9.16, 0.18, 36.19], [-7.53, 1.65, 35.81], [-6.49, 5.24, 34.86], [-9.26, 0.58, 33.98], [-7.63, 2.08, 33.63], [-8.86, -1.03, 32.48], [-7.23, 0.5, 32.16], [-6.21, 4.21, 31.24], [-8.97, -0.49, 30.31], [-7.33, 1.04, 29.99], [-8.55, 5.31, 28.85], [-6.92, -0.66, 28.49], [-5.95, 2.91, 27.27], [-8.67, -1.66, 26.64], [-7.03, -0.18, 26.31], [-8.26, 4.25, 25.18], [-6.6, 5.66, 24.86]], "largest_force_eV_per_A": 0.067}, "notes_on_the_results": {"warnings": ["Sb₂Te has few states at its Fermi level, which its faces, strain or doping can therefore move, and it's calculated without spin–orbit coupling. On this k-mesh its slab shows a gap of 0.13 eV, within which that level is unsure, and the standard errors allow half of it."]}, "run_times": ["structure search with the learned potential PET-MAD and D3 (143 atoms): 320 s on 16 vCPUs (AMD EPYC).", "r²SCAN+rVV10 relaxation of a slab in our DFT code, 6 runs (80 to 143 atoms): 406 to 4,455 s each on 16 vCPUs (AMD EPYC).", "r²SCAN+rVV10 single point of a slab in our DFT code, 3 runs (143 atoms): 2,081 to 2,255 s each on 60 vCPUs (Intel Xeon).", "r²SCAN+rVV10 relaxation of a slab in our DFT code, 2 runs (63 atoms): 41 to 43 s each on 16 vCPUs (AMD EPYC).", "r²SCAN+rVV10 single point of a slab in our DFT code, 2 runs (63 atoms): 64 to 250 s each on 16 vCPUs (AMD EPYC, Intel Xeon).", "r²SCAN+rVV10 single point of a slab in our DFT code, 2 runs (80 atoms): 1,664 to 1,695 s each on 16 vCPUs (AMD EPYC, Intel Xeon)."]}